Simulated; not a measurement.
{"formula": "NiFeV4O12", "space_group": "C2", "property": "infrared spectrum", "method": {"name": "r²SCAN+U (U = 2.4 eV on Ni, 2.5 eV on Fe and 1 eV on V), from the harmonic vibrations at Γ and the Born charges, with those charges from Berry phases, and with the electronic permittivity in HSE06", "program": "dft", "known_error": "In our tests of r²SCAN on 200 measured infrared and Raman lines of 41 crystals, half of the frequencies were within 1.6% and nine in ten within 7%, soft ones worst, but no intensity was compared with a measurement; none of those tests was on a magnet."}, "notes": ["In our tests HSE06's electronic permittivity was 5% below the measured one in MnO, and 7 to 25% below PBEsol+U's in four oxides.", "By symmetry, the optical modes are 25A + 26B, seen in both Raman and infrared spectra.", "Only a few kinds of bond are examined in naming a mode's motion, so it may also stretch others.", "The lines are at their harmonic, transverse frequencies. Stability away from Γ wasn't calculated. Intensities are areas, averaged over directions and for a mole of the formula as it's written. A relative one has the largest as 100. Brackets give the direction of the field that is absorbed. Only the main shares of the kinetic energy are given.", "The remaining notes are on the crystal's structure and ground state.", "In our tests on oxides, the gap in r²SCAN with a U missed measured ones by 0.5 eV on average, and was about as often too wide as too narrow.", "r²SCAN+U can choose the wrong magnetic order, or give one to a crystal that really has none."], "caution": "The crystal's structure or ground state is in some doubt; see the notes after the results.", "structure": {"cell": {"a": 9.927, "b": 8.966, "c": 5.78, "beta": 110.76}, "sites": [["Ni", "2a", 0, -0.0004, 0], ["Fe", "2b", 0, 0.1682, 0.5], ["V", "4c", 0.2022, 0.6761, 0.9904], ["V", "4c", 0.2038, 0.4942, 0.4945], ["O", "4c", 0.1143, 0.0039, 0.3844], ["O", "4c", 0.1168, 0.1648, 0.9008], ["O", "4c", 0.1368, 0.5935, 0.6939], ["O", "4c", 0.141, 0.5755, 0.1974], ["O", "4c", 0.1458, 0.8497, 0.9731], ["O", "4c", 0.1467, 0.3208, 0.4738]], "relaxed_in": "r²SCAN+U (U = 2.4 eV on Ni, 2.5 eV on Fe and 1 eV on V)", "starting_structure": "a calculated one from the Materials Project"}, "values": {"infrared_active_lines": 51, "strongest_line_cm-1": 667, "its_intensity_km_per_mol": 9432, "total_intensity_km_per_mol": 20016, "highest_polar_longitudinal_frequency_cm-1": 1027, "lines": [{"frequency_cm-1": 75, "symmetry": "B (⊥ b)", "relative_intensity": 0, "raman_active": true, "kinetic_energy": "O 58%, V 39%"}, {"frequency_cm-1": 81, "symmetry": "B (⊥ b)", "relative_intensity": 0, "raman_active": true, "kinetic_energy": "O 80%"}, {"frequency_cm-1": 91, "symmetry": "A (∥ b)", "relative_intensity": 0, "raman_active": true, "kinetic_energy": "O 58%, V 40%"}, {"frequency_cm-1": 120, "symmetry": "A (∥ b)", "relative_intensity": 0, "raman_active": true, "kinetic_energy": "O 49%, V 25%, Fe 21%"}, {"frequency_cm-1": 124, "symmetry": "A (∥ b)", "relative_intensity": 0, "raman_active": true, "kinetic_energy": "O 67%, V 31%"}, {"frequency_cm-1": 124, "symmetry": "B (⊥ b)", "relative_intensity": 0, "raman_active": true, "kinetic_energy": "Fe 36%, O 29%, Ni 19%"}, {"frequency_cm-1": 138, "symmetry": "A (∥ b)", "relative_intensity": 0, "raman_active": true, "kinetic_energy": "O 49%, V 36%"}, {"frequency_cm-1": 154, "symmetry": "B (⊥ b)", "relative_intensity": 0, "raman_active": true, "kinetic_energy": "Fe 46%, O 32%"}, {"frequency_cm-1": 157, "symmetry": "A (∥ b)", "relative_intensity": 0, "raman_active": true, "kinetic_energy": "O 35%, Fe 24%, Ni 23%"}, {"frequency_cm-1": 169, "symmetry": "B (⊥ b)", "relative_intensity": 0, "raman_active": true, "kinetic_energy": "O 59%, V 18%, Ni 17%"}, {"frequency_cm-1": 178, "symmetry": "B (⊥ b)", "relative_intensity": 0, "raman_active": true, "kinetic_energy": "O 45%, Ni 29%, Fe 18%"}, {"frequency_cm-1": 196, "symmetry": "B (⊥ b)", "relative_intensity": 0, "raman_active": true, "kinetic_energy": "O 49%, V 22%, Ni 18%"}, {"frequency_cm-1": 196, "symmetry": "A (∥ b)", "relative_intensity": 0, "raman_active": true, "kinetic_energy": "O 79%"}, {"frequency_cm-1": 206, "symmetry": "B (⊥ b)", "relative_intensity": 0, "raman_active": true, "kinetic_energy": "O 56%, Ni 22%, V 21%"}, {"frequency_cm-1": 215, "symmetry": "A (∥ b)", "relative_intensity": 0, "raman_active": true, "kinetic_energy": "O 67%, V 24%"}, {"frequency_cm-1": 216, "symmetry": "B (⊥ b)", "relative_intensity": 1, "raman_active": true, "kinetic_energy": "O 71%, V 23%"}, {"frequency_cm-1": 231, "symmetry": "B (⊥ b)", "relative_intensity": 0, "raman_active": true, "kinetic_energy": "O 72%, V 20%"}, {"frequency_cm-1": 240, "symmetry": "A (∥ b)", "relative_intensity": 0, "raman_active": true, "kinetic_energy": "O 69%, V 31%"}, {"frequency_cm-1": 266, "symmetry": "A (∥ b)", "relative_intensity": 0, "raman_active": true, "kinetic_energy": "O 78%, V 21%"}, {"frequency_cm-1": 274, "symmetry": "B (⊥ b)", "relative_intensity": 5, "raman_active": true, "kinetic_energy": "O 41%, V 22%, Fe 20%"}, {"frequency_cm-1": 275, "symmetry": "A (∥ b)", "relative_intensity": 0, "raman_active": true, "kinetic_energy": "O 68%"}, {"frequency_cm-1": 284, "symmetry": "B (⊥ b)", "relative_intensity": 0, "raman_active": true, "kinetic_energy": "O 70%, Ni 17%"}, {"frequency_cm-1": 285, "symmetry": "A (∥ b)", "relative_intensity": 2, "raman_active": true, "kinetic_energy": "O 57%, Ni 23%"}, {"frequency_cm-1": 287, "symmetry": "B (⊥ b)", "relative_intensity": 0, "raman_active": true, "kinetic_energy": "O 91%"}, {"frequency_cm-1": 295, "symmetry": "A (∥ b)", "relative_intensity": 0, "raman_active": true, "kinetic_energy": "O 73%"}, {"frequency_cm-1": 304, "symmetry": "B (⊥ b)", "relative_intensity": 0, "raman_active": true, "kinetic_energy": "O 77%"}, {"frequency_cm-1": 323, "symmetry": "B (⊥ b)", "relative_intensity": 6, "raman_active": true, "kinetic_energy": "O 69%"}, {"frequency_cm-1": 336, "symmetry": "A (∥ b)", "relative_intensity": 0, "raman_active": true, "kinetic_energy": "O 85%"}, {"frequency_cm-1": 340, "symmetry": "A (∥ b)", "relative_intensity": 0, "raman_active": true, "kinetic_energy": "O 93%"}, {"frequency_cm-1": 352, "symmetry": "B (⊥ b)", "relative_intensity": 0, "raman_active": true, "kinetic_energy": "O 91%"}, {"frequency_cm-1": 356, "symmetry": "B (⊥ b)", "relative_intensity": 0, "raman_active": true, "kinetic_energy": "O 90%"}, {"frequency_cm-1": 361, "symmetry": "A (∥ b)", "relative_intensity": 0, "raman_active": true, "kinetic_energy": "O 84%"}, {"frequency_cm-1": 378, "symmetry": "B (⊥ b)", "relative_intensity": 0, "raman_active": true, "kinetic_energy": "O 91%"}, {"frequency_cm-1": 386, "symmetry": "A (∥ b)", "relative_intensity": 0, "raman_active": true, "kinetic_energy": "O 93%"}, {"frequency_cm-1": 411, "symmetry": "A (∥ b)", "relative_intensity": 4, "raman_active": true, "kinetic_energy": "O 88%"}, {"frequency_cm-1": 496, "symmetry": "B (⊥ b)", "relative_intensity": 1, "raman_active": true, "kinetic_energy": "O 62%, V 38%"}, {"frequency_cm-1": 542, "symmetry": "A (∥ b)", "relative_intensity": 0, "raman_active": true, "kinetic_energy": "O 69%, V 31%"}, {"frequency_cm-1": 596, "symmetry": "B (⊥ b)", "relative_intensity": 0, "raman_active": true, "kinetic_energy": "V 70%, O 30%"}, {"frequency_cm-1": 597, "symmetry": "A (∥ b)", "relative_intensity": 0, "raman_active": true, "kinetic_energy": "V 66%, O 34%"}, {"frequency_cm-1": 667, "symmetry": "B (⊥ b)", "relative_intensity": 100, "raman_active": true, "kinetic_energy": "O 80%, V 20%", "motion": "stretches V–O"}, {"frequency_cm-1": 675, "symmetry": "A (∥ b)", "relative_intensity": 0, "raman_active": true, "kinetic_energy": "O 80%, V 20%", "motion": "stretches V–O"}, {"frequency_cm-1": 764, "symmetry": "B (⊥ b)", "relative_intensity": 2, "raman_active": true, "kinetic_energy": "O 70%, V 30%", "motion": "stretches V–O"}, {"frequency_cm-1": 790, "symmetry": "A (∥ b)", "relative_intensity": 7, "raman_active": true, "kinetic_energy": "O 70%, V 30%", "motion": "stretches V–O"}, {"frequency_cm-1": 830, "symmetry": "B (⊥ b)", "relative_intensity": 37, "raman_active": true, "kinetic_energy": "O 69%, V 31%", "motion": "stretches V–O"}, {"frequency_cm-1": 873, "symmetry": "A (∥ b)", "relative_intensity": 0, "raman_active": true, "kinetic_energy": "O 69%, V 31%", "motion": "stretches V–O"}, {"frequency_cm-1": 884, "symmetry": "B (⊥ b)", "relative_intensity": 0, "raman_active": true, "kinetic_energy": "O 73%, V 27%", "motion": "stretches V–O"}, {"frequency_cm-1": 905, "symmetry": "A (∥ b)", "relative_intensity": 32, "raman_active": true, "kinetic_energy": "O 80%, V 20%", "motion": "stretches V–O"}, {"frequency_cm-1": 942, "symmetry": "A (∥ b)", "relative_intensity": 5, "raman_active": true, "kinetic_energy": "O 88%", "motion": "stretches V–O"}, {"frequency_cm-1": 944, "symmetry": "B (⊥ b)", "relative_intensity": 0, "raman_active": true, "kinetic_energy": "O 93%", "motion": "stretches V–O"}, {"frequency_cm-1": 956, "symmetry": "A (∥ b)", "relative_intensity": 3, "raman_active": true, "kinetic_energy": "O 82%, V 18%", "motion": "stretches V–O"}, {"frequency_cm-1": 963, "symmetry": "B (⊥ b)", "relative_intensity": 4, "raman_active": true, "kinetic_energy": "O 77%, V 23%", "motion": "stretches V–O"}]}, "ground_state": {"method": "r²SCAN+U", "program": "dft", "energy_above_hull_meV_per_atom": 16, "magnetic_order": "ferromagnetic", "kind_of_order_is_decided_in_this_method": false}, "notes_on_the_results": {"notes": ["The Born charges, as means over directions and each element's atoms, are 2.60 for Ni, 2.64 for Fe, 4.45 for V and −1.92 for O. A line's dipole needn't follow from the mean Born charges, since their principal values run from 2.10 to 3.06 for Ni, from 2.10 to 3.13 for Fe, from 3.30 to 5.76 for V and from −5.78 to −0.51 for O.", "The remaining notes are on the crystal's structure and ground state.", "The magnetic order is undecided, since the lowest states are too close to rank with confidence.", "The gap depends on the order: in r²SCAN+U and on the same k-points, another state, with opposed spins and no net moment, has a gap that is 0.06 eV wider."]}, "run_times": {"this_property": ["r²SCAN+U finite-difference Γ-point phonons with their ground state (18 atoms, 96 k-points, spin-polarised): 14 min on 16 vCPUs (AMD EPYC).", "r²SCAN+U single point with Berry-phase polarisation, 55 runs (18 atoms, 252 k-points, spin-polarised): 40 s to 3.8 min each on 16 vCPUs, summing to 1.7 h.", "HSE06 single point (18 atoms, 36 k-points, spin-polarised): 8.6 min on 16 vCPUs (Intel Xeon).", "HSE06 DFPT permittivity and Born charges with their ground state (18 atoms, 36 k-points, further k-points of its own for the field's response, spin-polarised): 5.2 min on 32 vCPUs (AMD EPYC).", "Together these used 37 vCPU-hours."]}}